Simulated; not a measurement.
{"formula": "BiAsSe3", "space_group": "P2_1/m", "property": "refractive index and optical absorption", "method": {"name": "r²SCAN+rVV10 by independent particles, moved to HSE06's gap, without excitons, local fields, phonons or spin–orbit coupling", "program": "dft", "known_error": "In our tests on 54 crystals with direct gaps over 1.2 eV, it missed the refractive index measured below the gap by 3% on average, while Abbe numbers were about a quarter too high, and absorption near the edge was often only half the measured."}, "notes": ["If p, d or f levels of Bi form a band edge, spin–orbit coupling mixes them, which can brighten a weak or forbidden transition, though not one that parity forbids, and can shrink the spread between polarisations.", "The onsets share the error of HSE06's gap. In our tests on 56 compounds of Tl, Pb or Bi, HSE06 without spin–orbit coupling missed the measured gap by 0.5 eV on average, and was usually too wide.", "Coordinates of k are in the reciprocal axes of the conventional cell.", "The remaining notes are on the crystal's structure and ground state.", "Without spin–orbit coupling, the gap in r²SCAN+rVV10 of a compound of Pb, Bi or Po can be far wider than the real one, as it is in PbTe and Bi₂Te₃.", "With spin–orbit coupling a gap in r²SCAN+rVV10 is usually too narrow, so it needn't be nearer the real one than the gap without."], "caution": "Some of these results are doubtful; see the notes after them.", "structure": {"cell": {"a": 7.271, "b": 4.131, "c": 10.79, "beta": 108.06}, "sites": [["Bi", "2e", 0.2299, 0.25, 0.4986], ["As", "2e", 0.6315, 0.25, 0.14], ["Se", "2e", 0.0034, 0.25, 0.666], ["Se", "2e", 0.3005, 0.25, 0.0021], ["Se", "2e", 0.5091, 0.25, 0.3353]], "relaxed_in": "r²SCAN+rVV10", "starting_structure": "a calculated one from the Alexandria database"}, "values": {"refractive_index_at_long_wavelengths": 3.75, "electronic_permittivity": 14.0, "refractive_index_at_589_nm": 4.41, "refractive_index_at_589_nm_by_polarisation": {"at 7° from a": 3.84, "along b": 4.33, "nearly perpendicular to the ab plane": 4.99}, "birefringence_at_long_wavelengths": 0.914, "birefringence_at_589_nm": 1.152, "abbe_number": null, "onset_of_direct_absorption_at_1_per_μm_eV": 1.2, "onset_above_band_gap_eV": 0.36, "onset_of_direct_absorption_at_10_per_μm_eV": 1.37, "direct_absorption_at_589_nm_per_μm": 27, "efficiency_of_an_ideal_solar_cell_0.5_μm_thick_by_direct_absorption_percent": 20.4}, "ground_state": {"method": "r²SCAN+rVV10", "program": "dft", "energy_above_hull_meV_per_atom": 133, "magnetic_order": "none"}, "notes_on_the_results": {"notes": ["Every transition is moved up by 0.28 eV, which makes the least direct gap 1.19 eV, as in HSE06. The band gap in HSE06 is 0.85 eV, and without phonons nothing is absorbed between the two.", "The transition across r²SCAN+rVV10's least direct gap, at a point near k = (0.33, 0.17, −0.06), is weak: its Kane energy 2|p|²/m is 0.16 eV, as a mean over polarisations. The first transition at that point whose mean Kane energy is 1 eV or more lies 1.13 eV higher.", "Some polarisation reaches 1 per μm at 1.19 eV, and at 1.36 eV all of them do, a spread of 0.18 eV. The first polarisation lies at 17° from c and the last nearly perpendicular to the bc plane, 79° apart.", "Up to 8 eV, the mean ε₂, smoothed, has a peak of 18 at 3.7 eV.", "Light of 589 nm lies above the direct gap, so the index there is the real part of a complex one, which we haven't tested and which can change fast with the wavelength. The mean index doesn't rise from 656 nm to 486, where it is 4.32 and 4.10, so it has no Abbe number.", "Sunlight (AM1.5G) offers 52.4 mA/cm² above the band gap of 0.85 eV, of which a film 500 nm thick on a mirror, with no reflection at its front, absorbs 39.9 by direct transitions. With only the radiative loss of a perfect absorber with that gap, a film's efficiency would be 20.4%.", "Spin–orbit coupling, which is left out, narrows the least direct gap by 0.19 eV, and may move the onsets by as much."]}, "run_times": {"this_property": ["HSE06 single point with band energies (10 atoms, 48 k-points, bands at 6 k-points): 35 s on 16 vCPUs (AMD EPYC).", "r²SCAN+rVV10 single point with independent-particle optics (10 atoms, 120 k-points, 55 empty bands): 22 min on 4 vCPUs (AMD EPYC).", "r²SCAN+rVV10 single point with independent-particle optics (10 atoms, 120 k-points, 1 k-point for the optics, 17 empty bands): 14 s on 16 vCPUs (AMD EPYC).", "Together these used 1.7 vCPU-hours."]}}